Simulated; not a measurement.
{"series": "Core levels after adsorption of CHx on bare Cu(111)", "what_changes": "the number of H", "about": "These values are gathered from the members' own records, and the series may have further members that aren't given here. A pair of members is compared in the methods that have both. The methods disagree on it if two put it in opposite orders, each by more than any stated margin, and it's otherwise too close to tell if one is within that margin. Signs are counted likewise. A percentage is null where the mean size is within the margin. Agreement between methods doesn't show that they're right.", "quantities": [{"quantity": "C 1s binding energy from the Fermi level, in eV", "methods_and_checks": ["Plane-wave PAW DFT in VASP 6.6.1, as the difference of total energies with and without a core hole, corrected on a surface for the hole's periodic images. Each functional takes the same structure, which r²SCAN+rVV10 in our DFT code relaxed, mostly from a learned potential's proposal. Each element's binding energies are tied to one measured line, so the functionals' agreement on their size shows little, and it's their changes between members that test them. The runs have a frozen core, and on our test molecules r²SCAN's 2p shifts of Al, Si, P and S were on average 6 to 7% larger than all-electron PySCF's, by up to 0.6 eV, and some metals' were off by as large a share or more. A small shift whose initial- and final-state parts nearly cancel can be off by a larger one. A member with unlike atoms of an element gives the sort that its note names. Unless the quantity names an element, that atom can be of another element from one member to the next, as the one that binds comes first. Outside metals each face has its own zero, its vacuum level, so a change of binding energy between faces includes that of their potentials, and spectra wouldn't show it as it stands. Members can differ in their site and coverage, and their own records have the known errors."], "members": [{"member": "CH2", "note": "1s of C in CH2, bonded to 2 H, and to 3 Cu of the surface", "r²SCAN": 282.57, "RPBE": 282.72, "PBEsol": 282.86}, {"member": "CH3", "note": "1s of C in CH3, bonded to 3 H, and to 3 Cu of the surface", "r²SCAN": 283.61, "RPBE": 283.72, "PBEsol": 283.75}], "agreement": {"margin": 0.1, "all methods": {"on_each_member's_sign": {"agree": 2, "disagree": 0}, "on_each_pair's_order": {"agree": 1, "disagree": 0}}, "RPBE against r²SCAN": {"on_each_member's_sign": {"agree": 2, "disagree": 0}, "on_each_pair's_order": {"agree": 1, "disagree": 0}, "mean_difference": 0.13, "mean_absolute_difference_as_percent_of_the_mean_size": 0.0, "mean_absolute_difference_in_changes_between_members_as_percent_of_their_mean_size": 3.8}, "PBEsol against r²SCAN": {"on_each_member's_sign": {"agree": 2, "disagree": 0}, "on_each_pair's_order": {"agree": 1, "disagree": 0}, "mean_difference": 0.215, "mean_absolute_difference_as_percent_of_the_mean_size": 0.1, "mean_absolute_difference_in_changes_between_members_as_percent_of_their_mean_size": 14.4}}}, {"quantity": "shift from the substrate's own line, of a surface atom that the species has changed, in eV", "methods_and_checks": ["Plane-wave PAW DFT in VASP 6.6.1, as the difference of total energies with and without a core hole, corrected on a surface for the hole's periodic images. Each functional takes the same structure, which r²SCAN+rVV10 in our DFT code relaxed, mostly from a learned potential's proposal. Each element's binding energies are tied to one measured line, so the functionals' agreement on their size shows little, and it's their changes between members that test them. The runs have a frozen core, and on our test molecules r²SCAN's 2p shifts of Al, Si, P and S were on average 6 to 7% larger than all-electron PySCF's, by up to 0.6 eV, and some metals' were off by as large a share or more. A small shift whose initial- and final-state parts nearly cancel can be off by a larger one. A member with unlike atoms of an element gives the sort that its note names. Unless the quantity names an element, that atom can be of another element from one member to the next, as the one that binds comes first. Outside metals each face has its own zero, its vacuum level, so a change of binding energy between faces includes that of their potentials, and spectra wouldn't show it as it stands. Members can differ in their site and coverage, and their own records have the known errors."], "members": [{"member": "CH2", "note": "2p3/2 of surface Cu bonded to 9 Cu, and to C of the species", "r²SCAN": -0.09, "RPBE": -0.08, "PBEsol": -0.07}, {"member": "CH3", "note": "2p3/2 of surface Cu bonded to 9 Cu, and to C of the species", "r²SCAN": -0.16, "RPBE": -0.16, "PBEsol": -0.15}], "agreement": {"margin": 0.1, "all methods": {"on_each_member's_sign": {"agree": 1, "disagree": 0, "too_close_to_tell": 1}, "on_each_pair's_order": {"agree": 0, "disagree": 0, "too_close_to_tell": 1}}, "RPBE against r²SCAN": {"on_each_member's_sign": {"agree": 1, "disagree": 0, "too_close_to_tell": 1}, "on_each_pair's_order": {"agree": 0, "disagree": 0, "too_close_to_tell": 1}, "mean_difference": 0.005, "mean_absolute_difference_as_percent_of_the_mean_size": 4.0, "mean_absolute_difference_in_changes_between_members_as_percent_of_their_mean_size": null}, "PBEsol against r²SCAN": {"on_each_member's_sign": {"agree": 1, "disagree": 0, "too_close_to_tell": 1}, "on_each_pair's_order": {"agree": 0, "disagree": 0, "too_close_to_tell": 1}, "mean_difference": 0.015, "mean_absolute_difference_as_percent_of_the_mean_size": 12.0, "mean_absolute_difference_in_changes_between_members_as_percent_of_their_mean_size": null}}}]}